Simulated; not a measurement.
{"formula": "NpO2Br", "space_group": "P2_1/m", "property": "band gap", "method": {"name": "HSE06, without phonons or spin–orbit coupling", "program": "dft", "known_error": "We have no test on such magnets, and in our tests on four magnetic dioxides of actinides HSE06 missed the measured gap by 0.3 eV on average."}, "notes": ["Whether the gap is direct is judged in the zone of the magnetic cell, which is twice as large as the crystal's primitive cell and folds its bands.", "Spin–orbit coupling, which is left out, splits a partly filled f shell, and may change this gap markedly.", "The remaining notes are on the crystal's structure and ground state.", "A partly filled 5f shell has several states in r²SCAN, and a calculation can end in one that is up to 0.1 eV per atom above the lowest, with another gap and another ranking of the magnetic orders. An order of the 5f electrons can distort a crystal far more here than it really does: in our tests it strained a cubic one by 3.5%.", "The ground state's moments on neptunium are the spins alone, without the orbital moments that spin–orbit coupling brings. The real moments on neptunium, and their order, may be quite different, or they may vanish.", "r²SCAN puts the filled 5f levels of neptunium too high and the empty ones too low, so the real gap may be much wider than r²SCAN's, as it was by 1.5 to 2 eV in our tests of three dioxides.", "r²SCAN+rVV10 can choose the wrong magnetic order, or give one to a crystal that really has none."], "values": {"band_gap_eV": 2.37, "gap_type": "indirect, but nearly direct", "least_direct_gap_eV": 2.39, "band_gap_with_spin_orbit_eV": null}, "structure": {"cell": {"a": 4.085, "b": 3.947, "c": 10.267, "beta": 101.03}, "sites": [["Np", "2e", 0.0485, 0.25, 0.1566], ["O", "2e", 0.0005, 0.25, 0.9271], ["O", "2e", 0.5545, 0.25, 0.1582], ["Br", "2e", 0.81, 0.25, 0.629]], "relaxed_in": "r²SCAN+rVV10", "starting_structure": "a guess, made by putting other elements into another crystal's structure, and relaxing or resizing it with learned potentials"}, "ground_state": {"method": "r²SCAN+rVV10", "program": "dft", "energy_above_hull_meV_per_atom": 60, "band_gap_eV": 1.03, "band_gap_with_spin_orbit_eV": 0.79, "magnetic_order": "antiferromagnetic"}, "notes_on_the_results": {"notes": ["HSE06 with spin–orbit coupling isn't set up here for magnets. The change that the coupling makes in r²SCAN+rVV10 would leave a gap of 2.13 eV, but what it does to this partly filled shell there needn't hold in HSE06.", "The remaining notes are on the crystal's structure and ground state.", "The crystal's relaxation began in space group Cmcm with 8 atoms in the primitive cell, and didn't keep that symmetry."]}, "run_times": {"this_property": ["HSE06 single point with band energies, 2 runs (16 atoms, 24 k-points, bands at 9 k-points, spin-polarised): 5.2 to 14 min each on 16 vCPUs.", "PBEsol+U single point, 2 runs (16 atoms, 8 k-points, spin-polarised): 16 to 36 s each on 4 vCPUs (Intel Xeon).", "PBEsol+U search for the lowest filling of the orbitals (16 atoms, 8 k-points, spin-polarised, light settings): 83 s on 4 vCPUs (Intel Xeon).", "Together these used 5.2 vCPU-hours."]}}